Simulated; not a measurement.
{"formula": "C4H21NO6", "space_group": "P2_1/m", "property": "orbital make-up of the electronic states", "method": {"name": "r²SCAN+rVV10, with Löwdin's projections of the states", "program": "our DFT code", "known_error": "In our tests on 61 crystals, our DFT code and VASP agreed within 0.05 eV on a centre and 1 point on a share nine times in ten, but another choice of orbitals often changes a share by 10 to 60% of itself, and typically moves a centre by 0.1 eV, or by 0.3 for an early metal's d and 0.7 for a metal's p."}, "notes": ["Our DFT code projects the states on free atoms' orbitals, made orthogonal by Löwdin's method, and our own script averages over energy, so counts and shares are approximate.", "A shell's centre is the mean energy of the middle 80% of its filled states, over all its element's atoms, and its marks are the means around their 10% and 90% points. Its count includes its share of the bonds, so a formally empty shell has one too.", "What a shell has below the lowest energy that is counted, as in the 2s bands of N, O and F, is left out, so its count can be short.", "Energies are from the valence-band top, and states are counted down to −12 eV. A shell may have gaps between its marks, so its centre is a mean and needn't be a level. Weight in a distant band can pull a mark far out, and the centre too.", "The shares of the highest filled and the lowest empty state are means over any states that are degenerate with them. Those within 0.3 eV can differ, since a flatter band nearby can outweigh that state.", "The rest of the states lies in shells that aren't named, such as most elements' outer s, or in no orbital, as between the atoms.", "The remaining notes are on the crystal's structure and ground state.", "In a crystal of molecules, the gap in r²SCAN+rVV10 was typically 35 to 45% narrower than by G₀W₀ in our tests."], "values": {"filled_shells": {"C 2p": {"electrons_per_atom": 3.0, "centre_eV": -4.2, "lower_mark_eV": -8.1, "upper_mark_eV": -2.2}, "H 1s": {"electrons_per_atom": 0.5, "centre_eV": -5.79, "lower_mark_eV": -8.6, "upper_mark_eV": -2.0}, "O 2p": {"electrons_per_atom": 5.0, "centre_eV": -4.02, "lower_mark_eV": -7.7, "upper_mark_eV": -1.7}, "N 2p": {"electrons_per_atom": 3.7, "centre_eV": -3.83, "lower_mark_eV": -8.3, "upper_mark_eV": -0.1}}, "shares_within_0.3_eV_of_the_valence_band_top_percent": {"N 2p": 55, "H 1s": 18, "O 2p": 14, "C 2p": 8, "the rest": 5}, "shares_within_0.3_eV_of_the_conduction_band_bottom_percent": {"H 1s": 54, "C 2p": 8, "O 2p": 1, "N 2p": 1, "the rest": 36}, "shares_of_the_highest_filled_state_percent": {"N 2p": 55, "H 1s": 17, "O 2p": 14, "C 2p": 8, "the rest": 6}, "shares_of_the_lowest_empty_state_percent": {"H 1s": 54, "C 2p": 8, "N 2p": 1, "the rest": 37}}, "structure": {"cell": {"a": 7.423, "b": 7.88, "c": 8.47, "beta": 103.34}, "sites": [["C", "4f", 0.1979, 0.1027, 0.1577], ["C", "4f", 0.2325, 0.1518, 0.3372], ["H", "2e", 0.0983, 0.25, 0.9531], ["H", "2e", 0.6535, 0.25, 0.6039], ["H", "2e", 0.6688, 0.25, 0.96], ["H", "2e", 0.8597, 0.25, 0.5899], ["H", "2e", 0.8776, 0.25, 0.0725], ["H", "4f", 0.1169, -0.0133, 0.1286], ["H", "4f", 0.1443, 0.1499, 0.7005], ["H", "4f", 0.1218, 0.1031, 0.39], ["H", "4f", 0.2927, 0.5895, 0.6176], ["H", "4f", 0.2936, 0.5933, 0.8024], ["H", "4f", 0.3301, 0.085, 0.1222], ["H", "4f", 0.3626, 0.0987, 0.4064], ["H", "4f", 0.4561, 0.1497, 0.7426], ["O", "2e", 0.0685, 0.25, 0.7109], ["O", "2e", 0.5378, 0.25, 0.7575], ["O", "2e", 0.7307, 0.25, 0.5233], ["O", "2e", 0.7393, 0.25, 0.0735], ["O", "4f", 0.2999, 0.5146, 0.7124], ["N", "2e", 0.0972, 0.25, 0.0734]], "relaxed_in": "r²SCAN+rVV10", "starting_structure": "a measured one from the Crystallography Open Database"}, "ground_state": {"method": "r²SCAN+rVV10", "program": "our DFT code", "energy_above_hull_meV_per_atom": 41, "magnetic_order": "none"}, "notes_on_the_results": {"notes": ["The remaining notes are on the crystal's structure and ground state.", "Its volume ends 10% smaller than in the measured structure from which it began. The calculation leaves out thermal and zero-point expansion."]}, "run_times": {"this_property": ["Our DFT code, r²SCAN+rVV10 single point with density of states (64 atoms, 48 k-points, 392-point k-mesh for the density of states): 52 s on 16 vCPUs (AMD EPYC)."]}}